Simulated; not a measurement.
{"series": "Guests put into the same voids of amorphous TaB₂, in which only the guest changes", "guest": "Li", "host": "amorphous TaB₂", "what": "One extra Li atom, put in turn into each cell's roomiest void and the roomiest that lies 4.5 Å or more from that, and the lowest way that was found out of the place in which it comes to rest. That can be the site of a host atom, which it has pushed away. These are single hops, often uphill or with neighbours moving too, and not a path across the film.", "method": "Plane-wave PAW DFT in our DFT code, in neutral cells at the host's own lattice, with a Gaussian smearing of 0.1 eV and no vibrational terms. r²SCAN relaxed the atoms to about 0.025 eV/Å, and ran climbing-image elastic bands to 0.06, at the one k-point (¼, ¼, ¼) and without the program's default test that a top has only one unstable direction. Its energies are single points with a search for lower electronic states, on a shifted 2×2×2 mesh, with a smooth cutoff centred on 510 eV, and are extrapolated to no smearing. PBEsol and RPBE have the same structures, scaled to the host's volume in that functional, with no relaxation or search of their own, so a very low barrier can come out negative. They start from r²SCAN's state, or for a foreign guest from V to Ni afresh, with a moment on it.", "search": "The learned potential PET-MAD-S 1.6 let the guest fall, up to six times, to any lower state that it found within 2 Å or behind a barrier under 0.3 eV. It then pulled it in up to 16 directions until it rested in a well 2 Å or more away, and relaxed up to six of those paths. r²SCAN ran up to four of the lowest. From r²SCAN's start, another learned potential then made bands to up to 32 points around the guest, and r²SCAN ran up to three of the lowest. Where r²SCAN met a lower start, both searches proposed again from there, for up to six rounds in all. r²SCAN's lowest band from the last start that moves the guest 1.8 Å or more is given, with any that ends in a well preferred. In 2 of the voids a like guest's result pointed to a much lower path or site, so its path, or its whole structure with this guest in its place, was tried too, with more rounds from any lower start. ", "definitions": "The solution energy is the cell's with the guest, less the host's and that of an atom of the guest's element. Where the host relaxed to a lower state once the guest was taken out, that state is the reference (host_settled_by_eV). The barrier is the path's top over its start, and the top over the element is the sum of those two. Any settling of the glass along the path counts in its top and end. An element's reference is its crystal, relaxed in each functional: body-centred cubic Li. A rate is (kT/h) exp(−barrier/kT), with that prefactor assumed, for a guest that is already at the start. It ignores the hop back, and so is no rate of diffusion. Neighbours lie within 0.45 Å of the sum of the two covalent radii. Charges and volumes are Bader's, and are null where the program warned of unstable basins at or beside the guest, and for Be, whose charges proved erratic. Moments are Hirshfeld's, and in a host that is otherwise no magnet a small one on the cell alone may be an artefact. atoms_near lists those within 3.6 Å of the guest, by their x, y and z from it in Å. band is at the one k-point, and gives each image's distance of the guest from its start in Å, and its energy in eV. Of the other bands, an unfinished one was usually stopped as too high, so its top is no saddle, and one to no well ends under 0.05 eV below its top. band's_warnings are the program's own codes. estimated_change_at_a_relaxed_volume_eV comes from the pressures and the bulk modulus, and isn't included in any value.", "lab_check": "This missed its check. It rests on three loose measurements of Cu's activation energy, with a mark of 25% on average. The last probably includes the energy of solution, and our mean top over the element is 58% under it. We found no value that we could use for amorphous Ta–N, Ta–Si–N, Ti–Si–N, W–N or a carbide. In 32 scored cases in metallic glasses the same barrier was on average 53% off, and too low in all. So these single hops' barriers and rates shouldn't be taken for those of long-range diffusion. No solution energy was checked.", "known_errors": "Sites differ, so in nitrides and carbides a case's mean solution energy has a standard error of about 0.24 eV (34% of its typical size), and its mean barrier one of 0.23 eV (18%). In other hosts those are 0.16 eV (26%) and 0.18 eV (16%). A missed path leaves a barrier too high, and a missed site leaves a solution energy too high and usually its barrier too low. A settling of the glass that no run exposed counts as binding, and leaves a solution energy too low. The later rounds of the search lowered the first round's top by over 0.1 eV in 161 of 791 voids. In 5% of hops the motion across the top is chiefly the host's, so the barrier of the guest's own step may differ. In 15 cases, a search twice as hard from another seed moved 90 solution energies by a mean of 0.24 eV (31% of their mean size): 22 down and 14 up by over 0.1 eV, and at worst by 2.0. It moved 88 barriers by a mean of 0.29 eV (22% of their mean size): 22 down and 24 up by over 0.1 eV, and at worst by 2.5. It moved those 15 cases' mean barriers by a mean of 0.16 eV (12% of their mean size). Going from the one k-point to the mesh moved 1309 barriers of voids and vacancies by a mean of 0.05 eV (5% of their mean size), and a 3×3×3 mesh then moved 16 voids' barriers by a mean of 0.02 eV (1% of their mean size). VASP's r²SCAN, on the same structures, differed from 23 barriers by a mean of 0.005 eV (0.5% of their mean size). The test of a top's order left 13 voids' barriers unchanged, 12 of them in metallic glasses. Three more, in trial cells of nitrides, gave no comparison, as the repeat found a lower start. No larger cell was tried.", "the_host": {"cells": "3 periodic cells with no surface, chosen from four or five for a low energy and no strong Bragg peak, though so small a cell can be partly ordered or demixed. Learned potentials quenched them from the melt (NEP89, under 1 GPa, at about 40 K/ps). The learned PET-MAD-S 1.6 annealed each briefly and kept whichever of 520 or more local disturbances, swaps of unlike atoms among them, lowered it, and r²SCAN relaxed it to about zero stress. Such a glass can still settle further, and a deposited film can be more porous, less pure or crystalline.", "atoms_in_a_cell": {"B": 80, "Ta": 40}, "in_r²SCAN_without_spin": {"density_g_cm3": 11.28, "one_cell's_rough_bulk_modulus_GPa": 250, "states_at_the_Fermi_level_per_eV_and_atom": 0.24, "mean_Bader_charges_e": {"B": -0.72, "Ta": 1.44}}}, "over_the_voids": {"solution_energy_eV": {"count": 6, "mean": {"r²SCAN": -0.32, "PBEsol": -0.46, "RPBE": -0.24}, "r²SCAN's_range": [-0.76, 0.08], "r²SCAN's_standard_error": 0.11, "methods'_agreement_beyond_0.05_eV": {"on_each_member's_sign": {"agree": 5, "disagree": 0, "too_close_to_tell": 1}, "on_each_pair's_order": {"agree": 12, "disagree": 0, "too_close_to_tell": 3}}}, "barrier_eV": {"count": 6, "mean": {"r²SCAN": 2.25, "PBEsol": 2.34, "RPBE": 2.12}, "r²SCAN's_range": [1.91, 2.76], "r²SCAN's_standard_error": 0.14, "methods'_agreement_beyond_0.05_eV": {"on_each_member's_sign": {"agree": 6, "disagree": 0}, "on_each_pair's_order": {"agree": 13, "disagree": 1, "too_close_to_tell": 1}}}, "top_over_the_element_eV": {"count": 6, "mean": {"r²SCAN": 1.92, "PBEsol": 1.89, "RPBE": 1.88}, "r²SCAN's_range": [1.61, 2.63], "r²SCAN's_standard_error": 0.15, "methods'_agreement_beyond_0.05_eV": {"on_each_member's_sign": {"agree": 6, "disagree": 0}, "on_each_pair's_order": {"agree": 13, "disagree": 0, "too_close_to_tell": 2}}}}, "voids": [{"cell": 1, "doubts": ["Some of these results are doubtful; see the notes after them."], "solution_energy_eV": {"r²SCAN": -0.46, "PBEsol": -0.57, "RPBE": -0.38}, "barrier_eV": {"r²SCAN": 2.2, "PBEsol": 2.13, "RPBE": 2.05}, "top_over_the_element_eV": {"r²SCAN": 1.74, "PBEsol": 1.56, "RPBE": 1.66}, "end_over_start_eV": {"r²SCAN": 1.72, "PBEsol": 1.72, "RPBE": 1.62}, "log10_of_the_hop's_rate_per_s": {"100 °C": {"r²SCAN": -16.8, "PBEsol": -15.9, "RPBE": -14.8, "spread": 2.0}, "400 °C": {"r²SCAN": -3.3, "PBEsol": -2.8, "RPBE": -2.2, "spread": 1.1}}, "in_r²SCAN": {"start's_distance_from_the_void_Å": 0.5, "at_the_start": {"neighbours": {"B": {"count": 9, "shortest_Å": 2.03, "mean_Å": 2.28}, "Ta": {"count": 7, "shortest_Å": 2.53, "mean_Å": 3.02}}, "charge_e": 0.84, "volume_Å³": 2.6, "moment_μB": 0.0}, "host_atoms_displaced_over_1_Å_at_the_start": {}, "rise_in_the_cell's_pressure_on_insertion_GPa": 0.98, "estimated_change_at_a_relaxed_volume_eV": {"solution_energy": -0.01, "barrier": -0.02}, "at_the_top": {"neighbours": {"B": {"count": 9, "shortest_Å": 2.06, "mean_Å": 2.28}, "Ta": {"count": 5, "shortest_Å": 2.52, "mean_Å": 2.95}}, "charge_e": 0.84, "volume_Å³": 2.6, "moment_μB": 0.0, "atoms_near": "B -1.92 0.07 0.74; B 2.10 -0.37 0.21; B -0.77 -0.11 2.01; B -1.10 1.50 1.30; B 1.64 0.77 1.44; B -1.83 -1.38 -0.33; B 0.28 1.16 -2.03; B 0.58 2.07 1.16; B 1.56 -1.96 0.23; Ta 1.32 -1.07 -1.86; Ta 2.01 1.81 -0.71; B -0.41 -0.04 -2.98; Ta 1.15 -1.42 2.43; Ta -0.69 2.90 -0.73; B -3.25 -0.51 -0.35; Ta -0.30 -3.31 -0.24; Ta -2.10 -2.06 1.91"}, "moving_most_across_the_top": "Ta, 4.0 Å from the guest", "at_the_end": {"neighbours": {"B": {"count": 6, "shortest_Å": 2.08, "mean_Å": 2.23}, "Ta": {"count": 5, "shortest_Å": 2.65, "mean_Å": 2.89}}, "charge_e": 0.83, "volume_Å³": 2.8, "moment_μB": 0.0}, "jump_Å": 2.39, "neighbours_left_behind": 10, "other_atoms_that_moved_over_1_Å": ["Ta 2.1", "B 1.3"], "band": [[0.0, 0.0], [0.0, 1.17], [0.1, 1.17], [0.1, 2.11], [0.5, 1.81], [1.5, 1.92], [2.4, 1.58]], "other_bands'_tops_eV": ["3.26", "3.41", "3.25 (to no well)", "3.42 (unfinished)", "4.74 (unfinished)"], "moved_with_spin": false, "rise_in_the_cell's_pressure_from_start_to_top_GPa": 0.59}, "notes_on_the_results": {"doubts": ["The motion across the top is chiefly that of other atoms, so the barrier of the hopping atom's own step may differ."]}}, {"cell": 1, "solution_energy_eV": {"r²SCAN": -0.24, "PBEsol": -0.5, "RPBE": -0.17}, "barrier_eV": {"r²SCAN": 2.11, "PBEsol": 2.41, "RPBE": 1.99}, "top_over_the_element_eV": {"PBEsol": 1.91, "RPBE": 1.82}, "end_over_start_eV": {"PBEsol": 2.29, "RPBE": 1.82}, "log10_of_the_hop's_rate_per_s": {"100 °C": {"r²SCAN": -15.6, "PBEsol": -19.7, "RPBE": -14.0, "spread": 5.7}, "400 °C": {"r²SCAN": -2.6, "PBEsol": -4.9, "RPBE": -1.8, "spread": 3.1}}, "in_r²SCAN": {"start's_distance_from_the_void_Å": 0.5, "at_the_start": {"neighbours": {"B": {"count": 8, "shortest_Å": 2.1, "mean_Å": 2.19}, "Ta": {"count": 6, "shortest_Å": 2.83, "mean_Å": 2.94}}, "charge_e": 0.84, "volume_Å³": 2.5, "moment_μB": 0.0}, "host_atoms_displaced_over_1_Å_at_the_start": {}, "rise_in_the_cell's_pressure_on_insertion_GPa": 0.28, "estimated_change_at_a_relaxed_volume_eV": {"solution_energy": 0.0, "barrier": -0.09}, "at_the_top": {"neighbours": {"B": {"count": 7, "shortest_Å": 2.1, "mean_Å": 2.25}, "Ta": {"count": 4, "shortest_Å": 2.61, "mean_Å": 2.63}}, "charge_e": 0.82, "volume_Å³": 2.6, "moment_μB": 0.0}, "moving_most_across_the_top": "B, 2.1 Å from the guest", "at_the_end": {"neighbours": {"B": {"count": 7, "shortest_Å": 2.06, "mean_Å": 2.22}, "Ta": {"count": 8, "shortest_Å": 2.71, "mean_Å": 3.07}}, "charge_e": 0.83, "volume_Å³": 2.6, "moment_μB": 0.0}, "jump_Å": 2.69, "neighbours_left_behind": 8, "other_atoms_that_moved_over_1_Å": ["B 2.4", "B 1.2"], "band": [[0.0, 0.0], [0.1, 0.37], [0.1, 0.5], [0.1, 0.37], [0.1, 0.59], [0.5, 0.95], [1.1, 1.47], [1.8, 1.58], [2.2, 1.55], [2.4], [2.7, 1.64]], "other_bands'_tops_eV": ["2.24", "1.94 (unfinished)", "2.24 (unfinished)", "2.47 (unfinished)", "2.48 (unfinished)"], "moved_with_spin": false, "rise_in_the_cell's_pressure_from_start_to_top_GPa": 2.33}}, {"cell": 2, "doubts": ["Some of these results are doubtful; see the notes after them."], "solution_energy_eV": {"r²SCAN": 0.08, "PBEsol": -0.05, "RPBE": 0.13}, "barrier_eV": {"r²SCAN": 2.55, "PBEsol": 2.83, "RPBE": 2.5}, "top_over_the_element_eV": {"r²SCAN": 2.63, "PBEsol": 2.78, "RPBE": 2.64}, "end_over_start_eV": {"r²SCAN": 2.44, "PBEsol": 2.84, "RPBE": 2.41}, "log10_of_the_hop's_rate_per_s": {"100 °C": {"r²SCAN": -21.6, "PBEsol": -25.3, "RPBE": -20.9, "spread": 4.4}, "400 °C": {"r²SCAN": -6.0, "PBEsol": -8.0, "RPBE": -5.6, "spread": 2.4}}, "host_settled_by_eV": {"r²SCAN": 0.31}, "in_r²SCAN": {"start's_distance_from_the_void_Å": 0.3, "at_the_start": {"neighbours": {"B": {"count": 7, "shortest_Å": 1.98, "mean_Å": 2.12}, "Ta": {"count": 5, "shortest_Å": 2.47, "mean_Å": 2.7}}, "charge_e": 0.8, "volume_Å³": 2.3, "moment_μB": 0.0, "atoms_near": "B -1.57 0.13 1.20; B 1.00 -1.61 0.82; B 0.57 1.39 -1.46; B -2.05 -0.23 -0.48; B 1.58 1.47 0.19; B -0.66 -1.37 1.57; B 1.86 0.02 1.25; Ta 1.98 -0.72 -1.29; Ta -1.70 1.94 -0.48; Ta 0.09 1.68 2.13; Ta -0.63 -2.60 -0.58; Ta -1.07 0.06 -2.73; B 0.55 2.86 -0.51; B -2.45 -1.39 -1.53; B -2.19 1.67 1.75; B -3.14 0.58 0.74; B 1.69 -2.97 -0.15; B 0.19 -1.97 -2.87; Ta 1.02 -0.96 3.21; B 1.18 1.28 -3.10"}, "host_atoms_displaced_over_1_Å_at_the_start": {"B": 2, "Ta": 1}, "rise_in_the_cell's_pressure_on_insertion_GPa": 1.06, "estimated_change_at_a_relaxed_volume_eV": {"solution_energy": -0.02, "barrier": -0.14}, "at_the_top": {"neighbours": {"B": {"count": 6, "shortest_Å": 1.96, "mean_Å": 2.21}, "Ta": {"count": 6, "shortest_Å": 2.45, "mean_Å": 2.8}}, "charge_e": 0.81, "volume_Å³": 2.5, "moment_μB": 0.0, "atoms_near": "B -0.82 1.77 -0.16; B 0.24 -0.99 1.71; B 1.97 -0.07 -0.74; B -0.36 -2.21 0.17; Ta 0.34 -1.19 -2.11; B -1.29 1.21 -1.72; B -1.66 -1.70 -0.70; Ta -1.12 1.05 2.19; Ta -2.72 0.13 -0.03; Ta 1.92 0.58 1.85; Ta 1.80 -2.29 0.31; B 2.62 1.56 -0.23; Ta -1.68 -2.06 1.98; B -2.36 2.29 -0.61; B 1.57 -1.74 2.46; B 0.22 -3.28 -1.02; B 2.70 -1.41 -1.64; Ta 1.01 3.28 0.69"}, "moving_most_across_the_top": "B, 2.2 Å from the guest", "at_the_end": {"neighbours": {"B": {"count": 6, "shortest_Å": 1.99, "mean_Å": 2.23}, "Ta": {"count": 6, "shortest_Å": 2.46, "mean_Å": 2.76}}, "charge_e": 0.81, "volume_Å³": 2.5, "moment_μB": 0.0}, "jump_Å": 2.53, "neighbours_left_behind": 7, "other_atoms_that_moved_over_1_Å": ["B 2.9"], "band": [[0.0, 0.0], [0.1, 0.32], [0.1, 0.56], [0.8, 1.12], [1.5, 1.34], [1.7, 1.26], [1.8, 1.44], [2.0, 1.88], [2.1, 2.56], [2.3, 2.72], [2.5, 2.6]], "other_bands'_tops_eV": ["3.72", "3.76", "3.78", "3.87", "4.20 (unfinished)", "4.59 (unfinished)"], "moved_with_spin": false, "rise_in_the_cell's_pressure_from_start_to_top_GPa": 2.22}, "notes_on_the_results": {"doubts": ["The host settled by 0.3 eV around this guest, so its cell is no longer quite the one that other guests met."]}}, {"cell": 2, "took_the_site_of_a_host_atom": "B", "solution_energy_eV": {"r²SCAN": -0.76, "PBEsol": -0.9, "RPBE": -0.62}, "barrier_eV": {"r²SCAN": 2.76, "PBEsol": 2.94, "RPBE": 2.6}, "top_over_the_element_eV": {"r²SCAN": 2.0, "PBEsol": 2.04, "RPBE": 1.99}, "end_over_start_eV": {"r²SCAN": 2.21, "PBEsol": 2.42, "RPBE": 2.09}, "log10_of_the_hop's_rate_per_s": {"100 °C": {"r²SCAN": -24.4, "PBEsol": -26.8, "RPBE": -22.3, "spread": 4.5}, "400 °C": {"r²SCAN": -7.5, "PBEsol": -8.9, "RPBE": -6.3, "spread": 2.6}}, "in_r²SCAN": {"start's_distance_from_the_void_Å": 1.7, "at_the_start": {"neighbours": {"B": {"count": 3, "shortest_Å": 2.07, "mean_Å": 2.2}, "Ta": {"count": 7, "shortest_Å": 2.62, "mean_Å": 2.79}}, "charge_e": 0.83, "volume_Å³": 2.7, "moment_μB": 0.0}, "host_atoms_displaced_over_1_Å_at_the_start": {"B": 7}, "rise_in_the_cell's_pressure_on_insertion_GPa": 1.05, "estimated_change_at_a_relaxed_volume_eV": {"solution_energy": -0.02, "barrier": -0.1}, "at_the_top": {"neighbours": {"B": {"count": 3, "shortest_Å": 1.91, "mean_Å": 2.08}, "Ta": {"count": 7, "shortest_Å": 2.24, "mean_Å": 2.91}}, "charge_e": 0.81, "volume_Å³": 2.6, "moment_μB": 0.0, "atoms_near": "B 1.32 -0.38 1.33; B 0.08 0.14 -2.11; B 0.07 0.48 2.17; Ta -2.16 -0.16 -0.56; Ta 1.90 1.19 -0.74; B -1.29 2.25 0.23; Ta -0.55 -1.71 1.90; B -0.24 2.14 1.61; Ta -1.12 2.09 -2.07; B -2.14 -2.32 0.43; Ta 2.16 -2.37 0.57; Ta -2.19 1.13 2.20; B 0.18 -3.29 0.25; B -2.82 -1.07 1.50; Ta 2.04 1.53 2.27; B 3.24 -0.48 -1.08; B 2.57 -0.91 2.30; B -2.37 -2.37 -1.29"}, "moving_most_across_the_top": "the guest", "at_the_end": {"neighbours": {"B": {"count": 5, "shortest_Å": 1.99, "mean_Å": 2.11}, "Ta": {"count": 7, "shortest_Å": 2.35, "mean_Å": 2.76}}, "charge_e": 0.79, "volume_Å³": 2.4, "moment_μB": 0.0}, "jump_Å": 2.27, "neighbours_left_behind": 5, "other_atoms_that_moved_over_1_Å": ["B 2.4", "B 1.2"], "band": [[0.0, 0.0], [0.1, 0.19], [0.2, 0.34], [0.2, 0.53], [0.2, 0.41], [0.2, 0.18], [0.2, 0.55], [0.7, 1.7], [1.5, 2.7], [2.0, 2.39], [2.3, 2.24]], "other_bands'_tops_eV": ["3.42", "3.42 (unfinished)", "3.71 (unfinished)", "3.73 (unfinished)", "3.74 (unfinished)"], "moved_with_spin": false, "rise_in_the_cell's_pressure_from_start_to_top_GPa": 1.73}}, {"cell": 3, "solution_energy_eV": {"r²SCAN": -0.3, "PBEsol": -0.46, "RPBE": -0.24}, "barrier_eV": {"r²SCAN": 1.91, "PBEsol": 1.95, "RPBE": 1.79}, "top_over_the_element_eV": {"r²SCAN": 1.61, "PBEsol": 1.49, "RPBE": 1.55}, "end_over_start_eV": {"r²SCAN": 1.23, "PBEsol": 1.3, "RPBE": 1.15}, "log10_of_the_hop's_rate_per_s": {"100 °C": {"r²SCAN": -12.9, "PBEsol": -13.5, "RPBE": -11.3, "spread": 2.2}, "400 °C": {"r²SCAN": -1.1, "PBEsol": -1.5, "RPBE": -0.3, "spread": 1.2}}, "in_r²SCAN": {"start's_distance_from_the_void_Å": 0.2, "at_the_start": {"neighbours": {"B": {"count": 6, "shortest_Å": 1.98, "mean_Å": 2.17}, "Ta": {"count": 6, "shortest_Å": 2.57, "mean_Å": 2.8}}, "charge_e": 0.81, "volume_Å³": 2.6, "moment_μB": 0.0}, "host_atoms_displaced_over_1_Å_at_the_start": {}, "rise_in_the_cell's_pressure_on_insertion_GPa": 0.95, "estimated_change_at_a_relaxed_volume_eV": {"solution_energy": -0.01, "barrier": -0.05}, "at_the_top": {"neighbours": {"B": {"count": 6, "shortest_Å": 2.03, "mean_Å": 2.29}, "Ta": {"count": 5, "shortest_Å": 2.56, "mean_Å": 2.81}}, "charge_e": 0.82, "volume_Å³": 2.8, "moment_μB": 0.0}, "moving_most_across_the_top": "B, 2.0 Å from the guest", "at_the_end": {"neighbours": {"B": {"count": 6, "shortest_Å": 2.06, "mean_Å": 2.29}, "Ta": {"count": 5, "shortest_Å": 2.59, "mean_Å": 2.83}}, "charge_e": 0.82, "volume_Å³": 2.8, "moment_μB": 0.0}, "jump_Å": 2.19, "neighbours_left_behind": 8, "other_atoms_that_moved_over_1_Å": ["B 1.9"], "band": [[0.0, 0.0], [0.4, 0.14], [0.8, 0.54], [1.1, 1.17], [1.3, 1.65], [1.6, 1.75], [1.9, 1.81], [2.0, 1.4], [2.2, 1.21]], "other_bands'_tops_eV": ["2.13 (unfinished)", "2.13 (unfinished)", "2.50 (unfinished)", "2.53 (unfinished)", "2.53 (unfinished)"], "moved_with_spin": false, "rise_in_the_cell's_pressure_from_start_to_top_GPa": 1.13}}, {"cell": 3, "solution_energy_eV": {"r²SCAN": -0.27, "PBEsol": -0.27, "RPBE": -0.16}, "barrier_eV": {"r²SCAN": 1.95, "PBEsol": 1.81, "RPBE": 1.77}, "top_over_the_element_eV": {"r²SCAN": 1.69, "PBEsol": 1.54, "RPBE": 1.61}, "end_over_start_eV": {"r²SCAN": 1.39, "PBEsol": 1.16, "RPBE": 1.24}, "log10_of_the_hop's_rate_per_s": {"100 °C": {"r²SCAN": -13.5, "PBEsol": -11.5, "RPBE": -11.0, "spread": 2.5}, "400 °C": {"r²SCAN": -1.5, "PBEsol": -0.4, "RPBE": -0.1, "spread": 1.4}}, "in_r²SCAN": {"start's_distance_from_the_void_Å": 0.7, "at_the_start": {"neighbours": {"B": {"count": 7, "shortest_Å": 2.07, "mean_Å": 2.22}, "Ta": {"count": 6, "shortest_Å": 2.59, "mean_Å": 2.86}}, "charge_e": 0.83, "volume_Å³": 2.6, "moment_μB": 0.0, "atoms_near": "B -1.73 -0.25 -1.10; B -1.26 1.42 -0.88; B 2.10 -0.18 0.50; B 1.28 1.17 1.31; B -0.45 0.89 1.96; B -0.77 -1.70 -1.46; B -1.18 -0.78 2.04; Ta 1.12 -2.26 0.60; Ta 2.05 1.60 -0.94; Ta -2.48 0.82 0.96; B 0.87 -2.04 -1.76; Ta -0.39 0.18 -2.84; B -0.24 2.22 -1.89; Ta -0.04 2.94 0.59; Ta -2.21 -2.20 0.33; B -0.65 -2.48 2.15; B 1.92 0.28 -2.74"}, "host_atoms_displaced_over_1_Å_at_the_start": {"B": 1}, "rise_in_the_cell's_pressure_on_insertion_GPa": 1.64, "estimated_change_at_a_relaxed_volume_eV": {"solution_energy": -0.04, "barrier": -0.02}, "at_the_top": {"neighbours": {"B": {"count": 4, "shortest_Å": 1.95, "mean_Å": 2.12}, "Ta": {"count": 6, "shortest_Å": 2.45, "mean_Å": 2.77}}, "charge_e": 0.81, "volume_Å³": 2.6, "moment_μB": 0.0, "atoms_near": "B -1.91 -0.34 -0.07; B 0.99 1.49 -1.11; B 0.21 0.44 -2.10; B 1.10 -1.89 0.61; Ta 2.42 0.22 0.29; Ta 0.19 -0.81 2.42; B 1.13 1.15 2.11; Ta -1.54 1.69 -1.36; B 0.48 -2.10 -1.79; B -2.54 1.12 0.57; Ta -1.55 -1.04 -2.23; Ta -1.27 -2.61 0.39; B 2.02 -2.01 -0.88; Ta 0.99 2.89 0.68; B 0.72 -0.86 -2.99; B -1.74 2.62 0.82; B -3.08 -1.47 -0.54; B 2.25 -1.84 1.91; B 2.39 0.00 2.58"}, "moving_most_across_the_top": "B, 2.2 Å from the guest", "at_the_end": {"neighbours": {"B": {"count": 7, "shortest_Å": 2.08, "mean_Å": 2.23}, "Ta": {"count": 6, "shortest_Å": 2.46, "mean_Å": 2.82}}, "charge_e": 0.82, "volume_Å³": 2.5, "moment_μB": 0.0}, "jump_Å": 3.12, "neighbours_left_behind": 10, "other_atoms_that_moved_over_1_Å": ["B 2.4", "B 1.4"], "band": [[0.0, 0.0], [0.0, 1.04], [0.0, 1.28], [0.0, 1.23], [0.0, 1.2], [0.4, 1.4], [1.2, 1.73], [1.8, 1.81], [2.3, 2.0], [2.8, 1.58], [3.1, 1.38]], "other_bands'_tops_eV": ["3.82 (unfinished)", "4.15 (unfinished)", "3.48 (unfinished)"], "moved_with_spin": false, "rise_in_the_cell's_pressure_from_start_to_top_GPa": 0.33}}], "run_times": ["a search for paths on the learned potential PET-MAD-S 1.6 (121 atoms): 2,761 s on 16 vCPUs (Intel Xeon).", "r²SCAN relaxations and elastic bands in our DFT code, for a guest in a void, 22 runs (121 atoms): 13 to 76 s each on one H100.", "searches for saddles and their ends with a learned potential, and not DFT, 11 runs (121 atoms): 61 to 237 s each on one shared H100.", "searches for lower electronic states, and single points in r²SCAN, PBEsol and RPBE, in our DFT code, 8 runs (120 to 121 atoms): 26 to 82 s each on one H100.", "a search for paths on the learned potential PET-MAD-S 1.6, 3 runs (121 atoms): 1,659 to 2,881 s each on 4 vCPUs (AMD EPYC, Intel Xeon).", "r²SCAN relaxation of an element's crystal in our DFT code (1 atoms): 8 s on 8 vCPUs (AMD EPYC).", "PBEsol relaxation of an element's crystal in our DFT code (1 atoms): 7 s on 8 vCPUs (AMD EPYC).", "RPBE relaxation of an element's crystal in our DFT code (1 atoms): 6 s on 8 vCPUs (AMD EPYC).", "searches for lower electronic states, and single points in r²SCAN, PBEsol and RPBE, in our DFT code, 3 runs (120 atoms): 27 to 29 s each on one H200."]}